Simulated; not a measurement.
{"series": "Ions by the loss of CO from MF3(CO), in the gas", "what_changes": "the central atom, M", "about": "These values are gathered from the members' own records, and the series may have further members that aren't given here. A pair of members is compared in the methods that have both. The methods disagree on it if two put it in opposite orders, each by more than any stated margin, and it's otherwise too close to tell if one is within that margin. Signs are counted likewise. A percentage is null where the mean size is within the margin. Agreement between methods doesn't show that they're right.", "quantities": [{"quantity": "the threshold at 0 K of dissociative ionisation, in eV", "methods_and_checks": ["A threshold is the least energy that an electron has to bring for the parts at rest, with no barrier or resonance calculated, and a negative one means that the step gives out energy. Single points in PySCF, in a triple-zeta basis with diffuse functions (quadruple zeta for CCSD(T)), on ωB97X-D3(BJ) structures, with a shared spin–orbit shift and, unless the value is vertical, zero-point energy. A member may never have been made. Each ion has the lowest form that any start reached. Other isomers weren't searched for, and may lie lower. The check that follows covers only the members that are marked as within it. On 16 measured thresholds of dissociative ionisation (of halomethanes, three hydrides and three carbonyls), ωB97M-V is off by a mean of 0.25 eV (2.1%), which passes the limit of 3% that was set beforehand, as do its trends."], "members": [{"member": "e⁻ + AlF3(CO) → AlF3⁺ + CO + 2 e⁻", "note": "ωB97M-V is 0.42 eV from CCSD(T) for this value, so the main value is unsure.", "ωB97M-V": 14.73, "PBE0-D3(BJ)": 14.61, "r²SCAN-D4": 14.42, "B2GP-PLYP-D3(BJ)": 15.0, "CCSD(T)": 15.15}, {"member": "e⁻ + GaF3(CO) → GaF3⁺ + CO + 2 e⁻", "note": "ωB97M-V is 0.39 eV from CCSD(T) for this value, so the main value is unsure.", "ωB97M-V": 14.3, "PBE0-D3(BJ)": 14.18, "r²SCAN-D4": 14.03, "B2GP-PLYP-D3(BJ)": 14.59, "CCSD(T)": 14.69}, {"member": "e⁻ + InF3(CO) → InF3⁺ + CO + 2 e⁻", "ωB97M-V": 13.4, "PBE0-D3(BJ)": 13.25, "r²SCAN-D4": 13.08, "B2GP-PLYP-D3(BJ)": 13.67, "CCSD(T)": 13.73}], "agreement": {"margin": 0.05, "all methods": {"on_each_member's_sign": {"agree": 3, "disagree": 0}, "on_each_pair's_order": {"agree": 3, "disagree": 0}}, "PBE0-D3(BJ) against ωB97M-V": {"on_each_member's_sign": {"agree": 3, "disagree": 0}, "on_each_pair's_order": {"agree": 3, "disagree": 0}, "mean_difference": -0.13, "mean_absolute_difference_as_percent_of_the_mean_size": 0.9, "mean_absolute_difference_in_changes_between_members_as_percent_of_their_mean_size": 2.3}, "r²SCAN-D4 against ωB97M-V": {"on_each_member's_sign": {"agree": 3, "disagree": 0}, "on_each_pair's_order": {"agree": 3, "disagree": 0}, "mean_difference": -0.3, "mean_absolute_difference_as_percent_of_the_mean_size": 2.1, "mean_absolute_difference_in_changes_between_members_as_percent_of_their_mean_size": 3.8}, "B2GP-PLYP-D3(BJ) against ωB97M-V": {"on_each_member's_sign": {"agree": 3, "disagree": 0}, "on_each_pair's_order": {"agree": 3, "disagree": 0}, "mean_difference": 0.277, "mean_absolute_difference_as_percent_of_the_mean_size": 2.0, "mean_absolute_difference_in_changes_between_members_as_percent_of_their_mean_size": 1.5}, "CCSD(T) against ωB97M-V": {"on_each_member's_sign": {"agree": 3, "disagree": 0}, "on_each_pair's_order": {"agree": 3, "disagree": 0}, "mean_difference": 0.38, "mean_absolute_difference_as_percent_of_the_mean_size": 2.7, "mean_absolute_difference_in_changes_between_members_as_percent_of_their_mean_size": 6.8}}}, {"quantity": "the threshold at 0 K of dissociative attachment, with the electron on what remains, in eV", "methods_and_checks": ["A threshold is the least energy that an electron has to bring for the parts at rest, with no barrier or resonance calculated, and a negative one means that the step gives out energy. Single points in PySCF, in a triple-zeta basis with diffuse functions (quadruple zeta for CCSD(T)), on ωB97X-D3(BJ) structures, with a shared spin–orbit shift and, unless the value is vertical, zero-point energy. A member may never have been made. Each ion has the lowest form that any start reached. Other isomers weren't searched for, and may lie lower. Thresholds of attachment aren't checked against measurements."], "members": [{"member": "e⁻ + AlF3(CO) → AlF3⁻ + CO", "ωB97M-V": -0.26, "PBE0-D3(BJ)": -0.42, "r²SCAN-D4": -0.4, "B2GP-PLYP-D3(BJ)": -0.31, "CCSD(T)": -0.34}, {"member": "e⁻ + GaF3(CO) → GaF3⁻ + CO", "ωB97M-V": -1.38, "PBE0-D3(BJ)": -1.35, "r²SCAN-D4": -1.39, "B2GP-PLYP-D3(BJ)": -1.28, "CCSD(T)": -1.27}, {"member": "e⁻ + InF3(CO) → InF3⁻ + CO", "ωB97M-V": -2.01, "PBE0-D3(BJ)": -2.01, "r²SCAN-D4": -2.05, "B2GP-PLYP-D3(BJ)": -1.98, "CCSD(T)": -1.96}], "agreement": {"margin": 0.05, "all methods": {"on_each_member's_sign": {"agree": 3, "disagree": 0}, "on_each_pair's_order": {"agree": 3, "disagree": 0}}, "PBE0-D3(BJ) against ωB97M-V": {"on_each_member's_sign": {"agree": 3, "disagree": 0}, "on_each_pair's_order": {"agree": 3, "disagree": 0}, "mean_difference": -0.0433, "mean_absolute_difference_as_percent_of_the_mean_size": 5.2, "mean_absolute_difference_in_changes_between_members_as_percent_of_their_mean_size": 10.9}, "r²SCAN-D4 against ωB97M-V": {"on_each_member's_sign": {"agree": 3, "disagree": 0}, "on_each_pair's_order": {"agree": 3, "disagree": 0}, "mean_difference": -0.0633, "mean_absolute_difference_as_percent_of_the_mean_size": 5.2, "mean_absolute_difference_in_changes_between_members_as_percent_of_their_mean_size": 7.4}, "B2GP-PLYP-D3(BJ) against ωB97M-V": {"on_each_member's_sign": {"agree": 3, "disagree": 0}, "on_each_pair's_order": {"agree": 3, "disagree": 0}, "mean_difference": 0.0267, "mean_absolute_difference_as_percent_of_the_mean_size": 4.9, "mean_absolute_difference_in_changes_between_members_as_percent_of_their_mean_size": 8.6}, "CCSD(T) against ωB97M-V": {"on_each_member's_sign": {"agree": 3, "disagree": 0}, "on_each_pair's_order": {"agree": 3, "disagree": 0}, "mean_difference": 0.0267, "mean_absolute_difference_as_percent_of_the_mean_size": 6.6, "mean_absolute_difference_in_changes_between_members_as_percent_of_their_mean_size": 10.9}}}]}